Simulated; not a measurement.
{"formula": "Ca3CuRhO6", "space_group": "C2/c", "property": "core-level shift in X-ray photoemission", "of": {"line": "Rh 3d", "reference": "rhodium, in space group 225"}, "method": {"name": "r²SCAN without spin–orbit coupling, with a core electron lifted to the lowest empty level on one atom in a supercell of 44 atoms, and the valence electrons relaxed (ΔSCF). Our own script subtracts the reference crystal's result", "program": "VASP 6.6.1, with our DFT code and pydefect 0.10.1 for a charged supercell's images", "known_error": "Our only tests on magnets were ten lines of Fe, Co, Ni, NiO, Co₃Sn₂S₂, CuBi₂O₄ and VN (to which r²SCAN gives moments), of which divalent Cu's lay 1.9 eV below the measured one with the electron lifted as here, and the others from 0.7 below to 0.4 above, while in ionic oxides without moments most lines were about 1 eV too high."}, "notes": ["Counted from the valence band's top, as the known error's measurements of such crystals are too, a shift tells as much of that top as of the atom's charge. Counted from the Fermi level, as most spectra are, the line would lie higher by up to that top's real distance from the conduction band. The top is r²SCAN's, whose error differs between kinds of state, so a small shift between two crystals with unlike tops may be the functional's.", "A positive shift is a higher binding energy than the reference's. The initial-state part is from the level's depth in the ground state, and the screening part is positive where the hole is screened less well than in the reference. Satellites, vibrations and surfaces are left out.", "The reference was calculated at its measured structure.", "The remaining notes are on the crystal's structure and ground state.", "r²SCAN binds monovalent Cu in oxides too weakly against divalent Cu and the metal, by about 0.1 eV for each Cu atom in our test against measurement. So it makes Cu₂O unstable against CuO and Cu, though the real one is stable.", "r²SCAN can choose the wrong magnetic order, or give one to a crystal that really has none."], "caution": "The crystal's structure or ground state is in some doubt; see the notes after the results.", "structure": {"cell": {"a": 8.927, "b": 9.236, "c": 6.451, "beta": 90.76}, "sites": [["Ca", "4e", 0, 0.1015, 0.25], ["Ca", "8f", 0.1891, 0.4242, 0.3769], ["Cu", "4e", 0, 0.688, 0.25], ["Rh", "4c", 0.25, 0.25, 0], ["O", "8f", 0.0538, 0.3461, 0.0433], ["O", "8f", 0.142, 0.0686, 0.9337], ["O", "8f", 0.2153, 0.3171, 0.7051]], "relaxed_in": "r²SCAN", "starting_structure": "a measured one from the Crystallography Open Database"}, "values": {"binding_energy_from_the_valence_band_top_eV": 307.91, "binding_energy_shift_eV": 0.71, "initial_state_part_eV": 0.69, "screening_part_eV": 0.02, "counted_from": "the valence band's top", "reference_counted_from": "the Fermi level"}, "ground_state": {"method": "r²SCAN", "program": "our DFT code", "energy_above_hull_meV_per_atom": 20, "magnetic_order": "ferrimagnetic"}, "notes_on_the_results": {"notes": ["The spins were started in the crystal's ferrimagnetic order. The reference, rhodium, is calculated with no moments allowed, so any shift includes what the moments themselves do. The calculated moment on Rh, if it is real, would split the line into a multiplet. That is left out, since the level is averaged over both spins, so a spectrum's tallest peak may lie elsewhere. The hole changes its atom's valence moment from 0.5 to 0.0 μB. A real line then has satellites, and this is the energy of its best screened part.", "In r²SCAN, whose gaps are usually too narrow, the hole pulls an empty level down to the valence band, and electrons fall into it. That makes the energy less sure than usual. With the core electron taken out, the supercell's charge then spreads through that band, and a point charge's correction for its periodic images doesn't apply. So the energy is a neutral supercell's, in which the core electron stays, and which has no such correction. That stands for photoemission with the lowered level filled, since taking an electron from the valence band's top, far from the hole, costs nothing on this scale. If a real hole pulls such a level down too, its line has satellites, and this is the energy of its best screened part.", "The level's depth is from the crystal's own cell, and the screening part from two runs of the supercell with the same settings, with the hole and without. There the hole's atom is a species of its own, and the others may have softer PAW files. The neutral supercell was run beside a charged one, and is taken since its energy is lower than that one's with the correction. Its valence band's top is placed by a further run of the crystal's own cell, with the other atoms' PAW files.", "The remaining notes are on the crystal's structure and ground state.", "Without a U, the gap in r²SCAN of a compound with moments on an open d shell can be several times too narrow.", "The ground state leaves out spin–orbit coupling, which is strong on Rh, and can change or remove the moments, and with them the order and any gap."]}, "run_times": {"this_property": ["Our DFT code, PBEsol+U DFPT permittivity and Born charges with their ground state (22 atoms, 128 k-points, further k-points of its own for the field's response, spin-polarised): 2.8 min on 16 vCPUs (AMD EPYC).", "pydefect, image-charge correction: 2 s on 4 vCPUs (AMD EPYC).", "Its runs, timed or not, include those on its reference."]}}